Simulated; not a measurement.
{"formula": "Ag2ZnSnTe4", "space_group": "I-4", "property": "point defect", "of": {"defect": "Zn on Sn's site"}, "method": {"name": "DD-RSH-CAM supercell at one k-point, with the atoms held where r²SCAN+rVV10 left them after a search in PBEsol, and corrected for its size", "program": "VASP 6.6.1, with our DFT code for the band gap and the permittivities, and pydefect 0.10.1 for the correction"}, "notes": ["Those differ slightly, which adds to the error of any difference between the runs, and can by itself fail a check.", "Charges from 0 to −2 were calculated, in a supercell of 48 atoms whose images lie 11.8 Å apart. There, at one mean-value k-point, away from Γ, VASP relaxed eight defect structures with PBEsol, and then, with r²SCAN+rVV10, the best at each charge that the defect held. A relaxation stops, often at its first step in the second functional, once it is predicted to gain under 4 meV more in the first or 8 meV in the second, and that gain is counted. One that runs out of steps may have up to 50 meV left. The size correction (after Kumagai and Oba) uses a static permittivity of 11.2 to 11.9 by axis, from our DFT code's perturbation theory with r²SCAN. That functional gives this crystal a direct gap of only 0.45 eV, so the permittivity is a rough one, from a coarse k-mesh that avoids the points of high symmetry.", "This Zn has no valence electron left to give once the defect's charge is −2, so at 0 the further holes are on the host's atoms. Only the nearest neighbours are listed, so longer bonds may be left out.", "The remaining notes are on the crystal's structure and ground state.", "The ground state's two gaps alone don't show whether spin–orbit coupling has inverted the bands.", "r²SCAN+rVV10 puts Cu's and Ag's filled d levels too high, so such a compound's gap is typically 0.6 to 1.1 eV too narrow, and can close.", "With spin–orbit coupling a gap in r²SCAN+rVV10 is usually too narrow, unless the bands are inverted, so it needn't be nearer the real one than the gap without."], "caution": "Some of these results are doubtful; see the notes after them.", "structure": {"cell": {"a": 6.388, "c": 12.38}, "sites": [["Ag", "2a", 0, 0, 0], ["Ag", "2c", 0, 0.5, 0.25], ["Zn", "2b", 0, 0, 0.5], ["Sn", "2d", 0, 0.5, 0.75], ["Te", "8g", 0.241, 0.2419, 0.3806]], "relaxed_in": "r²SCAN+rVV10", "starting_structure": "a calculated one, made by putting other elements into a structure from the Materials Project or the Crystallography Open Database and relaxing it with the learned potential PET-OMat"}, "values": {"host_band_gap_eV": 1.08, "stable_charges": [0, -1, -2], "further_charges_may_be_stable": true, "transition_levels": [{"charges": "0/-1", "above_valence_band_eV": null, "below_conduction_band_eV": null}, {"charges": "-1/-2", "above_valence_band_eV": null, "below_conduction_band_eV": null}]}, "ground_state": {"method": "r²SCAN+rVV10", "program": "our DFT code", "energy_above_hull_meV_per_atom": 18, "magnetic_order": "none"}, "notes_on_the_results": {"notes": ["VASP then ran DD-RSH-CAM on three of the defect's structures and on the perfect cell, with the atoms held. Those are the states that were stable in r²SCAN or might become so, and the hybrid hasn't tested any other charge. The valence-band top is the perfect cell's highest level, moved by r²SCAN's step from its k-point to the true top, and the gap of 1.1 eV is DD-RSH-CAM's by our DFT code. These values leave out spin–orbit coupling, which narrows the ground state's gap by 0.18 eV. DD-RSH-CAM's share of exact exchange falls from 100% at short range to 9% at long range, which is the inverse of the crystal's electronic permittivity, and is half way between at 0.4 Å.", "A carrier is widely spread in the hybrid. In so small a cell its exchange with itself and the size correction then make its level too deep, so that isn't settled. In our tests such acceptors came out 0.15 to 0.35 eV deeper than measured.", "As the Fermi level rises through the gap, the defect's charge goes from 0 to −1, then −2. (0/−1) isn't settled, and came out 0.17 eV above the valence-band top and 0.91 eV below the conduction-band bottom. (−1/−2) isn't settled, and came out 0.48 eV above the valence-band top and 0.60 eV below the conduction-band bottom. No positive state was found to be stable in the gap.", "Counting from the valence-band top, the study from r²SCAN+rVV10's energies, in HSE06's gap of 0.9 eV, has (0/−1) at 0.03 eV; (−1/−2) at 0.29 eV. That puts (0/−1) 0.85 eV and (−1/−2) 0.59 eV below HSE06's conduction-band bottom.", "At a charge of −2, it has 4 Te at 2.62 Å, where Sn had 4 Te at 2.78 Å. At a charge of −1, with one unpaired electron and 31% of the atoms' spin on three Te, it has 4 Te at 2.61 to 2.64 Å, where Sn had 4 Te at 2.78 Å. At a charge of 0, it has 4 Te at 2.60 to 2.66 Å, where Sn had 4 Te at 2.78 Å.", "At a charge of 0 and −1 a carrier has a wide orbital, which in so small a cell gains up to 0.15 eV too much by exchange with itself, so it may be bound that much less.", "No run was made at a positive charge, since the search stops where PBEsol shows no level of the defect's own for more holes, so such a state isn't ruled out."], "on_the_method": {"known_error": "This sort of defect wasn't checked systematically, but donors' levels deeper than 0.1 eV were 0.4 eV from measured ones on average, and anion vacancies' 0.2 eV."}}, "run_times": {"this_property": ["Our DFT code, r²SCAN DFPT permittivity and Born charges with their ground state (8 atoms, 144 k-points, further k-points of its own for the field's response): 7.0 min on 4 vCPUs (Intel Xeon 6975P-C).", "Our DFT code, RPA@r²SCAN dielectric matrix at one q-point with its ground state (8 atoms, 4 k-points, 1,054 empty bands, 150 eV screening cutoff): 31 s on 16 vCPUs (AMD EPYC).", "Our DFT code, DD-RSH-CAM single point (8 atoms, 75 k-points): 97 s on 16 vCPUs (AMD EPYC).", "Our DFT code, DD-RSH-CAM's screened stand-in single point with band energies (8 atoms, 75 k-points, bands at 1 k-point): 2.3 min on 16 vCPUs (AMD EPYC).", "Our DFT code, r²SCAN single point, 2 runs (8 atoms): 10 s (36 k-points) and 22 s (144 k-points) on 4 vCPUs.", "Our DFT code, r²SCAN single point with band energies, 2 runs (8 atoms, 5×5×5 k-mesh): 15 s (bands at 3 k-points) and 41 s (bands at 80 k-points) on 4 vCPUs.", "Our DFT code, HSE06 single point with band energies (8 atoms, 75 k-points, bands at 1 k-point): 80 s on 16 vCPUs (AMD EPYC).", "Our DFT code, HSE06 single point (8 atoms, 75 k-points): 65 s on 16 vCPUs (AMD EPYC).", "Our DFT code, r²SCAN single point with band energies (8 atoms, 75 k-points, bands at 4 k-points): 7 s on 4 vCPUs (Intel Xeon 6975P-C).", "Our DFT code, r²SCAN DFPT permittivity and Born charges with their ground state (8 atoms, 32 k-points): 1.8 min on 16 vCPUs (AMD EPYC).", "Our DFT code, r²SCAN DFPT Γ-point phonons with their ground state (8 atoms, 32 k-points): 62 min on 4 vCPUs (Intel Xeon Platinum 8488C).", "pydefect, finite-size charge corrections, 9 runs: 2 to 3 s each on 4 vCPUs (AMD EPYC), summing to 24 s.", "Its runs, timed or not, include those on the perfect crystal, and the semilocal search for the defect's structures."]}}